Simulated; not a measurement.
{"formula": "Ba3ZnPtO6", "space_group": "R-3c", "property": "band gap under pressure", "method": {"name": "r²SCAN, from cells of slightly less and more volume with the shape and atoms relaxed, at 0 K", "program": "dft", "known_error": "In our tests of r²SCAN on nine mostly stiff crystals without moments, the gap's dE/d ln V was on average 1.0 eV from the measured one and its dE/dP 7 meV per GPa, though a soft crystal's error per GPa can be many times that."}, "notes": ["The slopes leave out spin–orbit coupling, which can change them.", "The remaining notes are on the crystal's structure and ground state.", "In our tests on compounds of Rh, Ir, Pd, Pt or Au with oxygen or a halogen, the gap in r²SCAN was typically 30 to 50% narrower than HSE06's, which may itself be too wide.", "With spin–orbit coupling a gap in r²SCAN is usually too narrow, so it needn't be nearer the real one than the gap without."], "structure": {"cell": {"a": 10.118, "c": 11.49}, "sites": [["Ba", "18e", 0.3621, 0, 0.25], ["Zn", "6a", 0, 0, 0.25], ["Pt", "6b", 0, 0, 0], ["O", "36f", 0.0161, 0.1619, 0.3856]], "relaxed_in": "r²SCAN", "starting_structure": "a guess, made by putting other elements into another crystal's structure, and relaxing or resizing it with learned potentials"}, "values": {"gap_slope_with_pressure_meV_per_GPa": 14.3, "gap_slope_with_log_volume_eV": -1.59, "least_direct_gap_slope_with_log_volume_eV": -2.12, "hydrostatic_bulk_modulus_GPa": 111}, "ground_state": {"method": "r²SCAN", "program": "dft", "energy_above_hull_meV_per_atom": 0, "band_gap_eV": 3.0, "band_gap_with_spin_orbit_eV": 2.9, "magnetic_order": "none"}, "notes_on_the_results": {"notes": ["With 2% less and more volume (steps of 0.02 in ln V), and the shape and atoms relaxed, the pressure changes by +2.32 and −2.12 GPa, which is a bulk modulus of 111 GPa. Each 1% of volume changes a by 0.34% and c by 0.31%.", "The r²SCAN gap changes by +32 meV when squeezed and by −32 meV when stretched, so dE/d ln V is −1.59 eV and dE/dP is 14.3 meV per GPa.", "The least direct gap changes by +42 meV when squeezed and by −42 meV when stretched, so its dE/d ln V is −2.12 eV and its dE/dP is 19.1 meV per GPa."]}, "run_times": {"this_property": ["r²SCAN relaxation in a fixed cell, 5 runs (22 atoms, 128 k-points): from 11 s (1 step) to 23 s (4 steps) on 16 vCPUs (AMD EPYC), summing to 76 s.", "r²SCAN single point with band energies, 3 runs (22 atoms, 32 k-points, bands at 24 k-points): 18 to 20 s each on 4 vCPUs (AMD EPYC), summing to 57 s.", "Together these used 24 vCPU-minutes."]}}